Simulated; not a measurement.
{"formula": "BiCu(PO4)2", "space_group": "P2_1/m", "property": "band gap and magnetic moments under pressure", "method": {"name": "r²SCAN, from cells of slightly less and more volume with the shape and atoms relaxed, at 0 K", "program": "dft", "known_error": "In our tests of r²SCAN on nine mostly stiff crystals without moments, the gap's dE/d ln V was on average 1.0 eV from the measured one and its dE/dP 7 meV per GPa, though a soft crystal's error per GPa can be many times that, and those tests say nothing of a magnet's slopes."}, "notes": ["The slopes leave out spin–orbit coupling, which can change them.", "The remaining notes are on the crystal's structure and ground state.", "r²SCAN binds monovalent Cu in oxides too weakly against divalent Cu and the metal, by about 0.1 eV for each Cu atom in our test against measurement. So it makes Cu₂O unstable against CuO and Cu, though the real one is stable.", "r²SCAN can choose the wrong magnetic order, or give one to a crystal that really has none."], "caution": "Some of these results are doubtful; see the notes after them.", "values": {"gap_slope_with_pressure_meV_per_GPa": 4.6, "gap_slope_with_log_volume_eV": -0.08, "least_direct_gap_slope_with_log_volume_eV": 0.2, "log_moment_slope_with_log_volume": 0.99, "hydrostatic_bulk_modulus_GPa": 18.1}, "structure": {"cell": {"a": 4.942, "b": 6.312, "c": 9.991, "beta": 96.9}, "sites": [["Bi", "2e", 0.0947, 0.25, 0.3006], ["Cu", "2e", 0.3467, 0.25, 0.7996], ["P", "2e", 0.5982, 0.25, 0.0962], ["P", "2e", 0.829, 0.25, 0.5947], ["O", "2e", 0.1383, 0.25, 0.6278], ["O", "2e", 0.2967, 0.25, 0.1173], ["O", "2e", 0.6201, 0.25, 0.9463], ["O", "2e", 0.7624, 0.25, 0.4407], ["O", "4f", 0.3063, 0.56, 0.3415], ["O", "4f", 0.2413, 0.5597, 0.8303]], "relaxed_in": "r²SCAN", "starting_structure": "a calculated one from the Materials Project"}, "ground_state": {"method": "r²SCAN", "program": "dft", "energy_above_hull_meV_per_atom": 109, "band_gap_eV": 0.08, "band_gap_with_spin_orbit_eV": 0.08, "magnetic_order": "antiferromagnetic"}, "notes_on_the_results": {"notes": ["With 1% less and more volume (steps of 0.01 in ln V), and the shape and atoms relaxed, in the same magnetic order, the pressure changes by +0.17 and −0.19 GPa, which is a bulk modulus of 18.1 GPa. Each 1% of volume changes a by 0.50%, b by −0.03% and c by 0.58%, and the angles too.", "The r²SCAN gap changes by +2 meV when squeezed and by +1 meV when stretched, so dE/d ln V is −0.08 eV and dE/dP is 4.6 meV per GPa. The two sides differ, so that slope is rough.", "The least direct gap changes by 0 meV when squeezed and by +4 meV when stretched, so its dE/d ln V is 0.20 eV and its dE/dP is −11.2 meV per GPa. The two sides differ, so that slope is rough.", "The integral of the spin density's size, which is 0.12 μB per atom, changes by −1.23% when squeezed and by +0.74% when stretched, so d ln m/d ln V is 0.99.", "A slope of under 1 eV in the volume is within the method's error, so even its sign is unsure.", "The remaining notes are on the crystal's structure and ground state.", "In its magnetic order, a distortion strains the crystal by up to 0.2% and shifts atoms by up to 0.05 Å, which is averaged out in the structure that is given.", "The ground state's band edges weren't searched for again with spin–orbit coupling, so its gap with that may be too wide.", "Without a U, the gap in r²SCAN of a compound with moments on an open d shell can be several times too narrow."]}, "run_times": {"this_property": ["r²SCAN relaxation in a fixed cell, 11 runs (48 atoms, 144 k-points, spin-polarised): from 93 s (3 steps) to 5.8 min (5 steps) on 16 vCPUs, summing to 41 min.", "r²SCAN single point with band energies, 3 runs (48 atoms, 144 k-points, spin-polarised): from 2.1 min to 6.6 min (both of those: bands at 234 k-points) on 16 vCPUs, summing to 15 min.", "Together these used 15 vCPU-hours."]}}